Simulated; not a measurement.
{"formula": "LaOCl", "space_group": "P4/nmm", "property": "the gap's shift by zero-point motion and by warming, and its slope", "method": {"name": "the gap with temperature, starting from the crystal as relaxed in r²SCAN", "program": "VASP 6.6.1; our DFT code; the learned potential PET-MAD; the learned potential PET-OMat", "settings": {"functional": "r2SCAN"}, "run_in": "r²SCAN", "in_general": "Second-order perturbation theory (Allen, Heine and Cardona, non-adiabatic) shifts the ground state's band edges by PBEsol's or r²SCAN's harmonic phonons, corrected for long polar waves. Thermal expansion comes from a learned potential, which relaxes the crystal itself, and its effect from the ground state's method. Anharmonicity, spin–orbit coupling and excitons are omitted. PBE's zero-point shifts mostly lie within 25% of measured ones (Miglio and others, 2020), and slopes are usually too gentle. A run that names no functional takes r²SCAN where the tool allows that for the crystal, and otherwise PBEsol. In our tests on 15 crystals, r²SCAN's zero-point shifts were 40% over measured ones at the median. PBEsol's shifts are ABINIT's or Quantum ESPRESSO 7.5's, with our own pseudopotentials. r²SCAN's are VASP's, from displaced supercells. Our scripts join the sums and work out α, the expansion, supercells' force constants and, outside ABINIT, the longest waves."}, "structure": {"origin_choice": 2, "cell": {"a": 4.119, "c": 6.947}, "sites": [["La", "2c", 0.25, 0.25, 0.1744], ["O", "2a", 0.75, 0.25, 0], ["Cl", "2c", 0.25, 0.25, 0.6317]], "relaxed_in": "r²SCAN", "starting_structure": "a measured one from the Crystallography Open Database"}, "values": {"zero-point_shift_of_the_gap_with_r²SCAN's_phonons_in_meV": null, "shift_of_the_gap_at_300_K_from_the_static_crystal's_with_r²SCAN's_phonons_in_meV": null, "change_of_the_gap_with_temperature_near_300_K_with_r²SCAN's_phonons_in_meV/K": null, "change_of_the_gap_with_temperature_near_300_K_at_a_fixed_lattice_with_r²SCAN's_phonons_in_meV/K": null, "zero-point_shift_of_the_gap_at_a_fixed_lattice_with_r²SCAN's_phonons_in_meV": null, "shift_of_the_gap_at_300_K_at_a_fixed_lattice_with_r²SCAN's_phonons_in_meV": null, "band_gap_at_300_K_with_r²SCAN's_phonons_in_eV": null, "Fröhlich_coupling_α_of_the_more_strongly_coupled_carrier_with_r²SCAN's_phonons": null}, "notes_on_the_results": {"notes": ["The gap with temperature, by the non-adiabatic theory of Allen, Heine and Cardona in VASP, with r²SCAN's electrons and harmonic phonons in the ground state's own cell: no result. Its electrons didn't reach self-consistency in r²SCAN."]}, "run_times": {"this_calculation": ["Our DFT code, r²SCAN single point, 8 runs (6 atoms): from 5 s (72 k-points) to 9 s (384 k-points) on 4 vCPUs (Intel Xeon), summing to 62 s.", "Our DFT code, r²SCAN DFPT permittivity and Born charges with their ground state (6 atoms, 72 k-points, further k-points of its own for the field's response): 7 s on 4 vCPUs (AMD EPYC).", "The learned potential PET-MAD, relaxation, and quasi-harmonic phonons in supercells (6-atom unit cell): 95 s on 4 vCPUs (AMD EPYC).", "Our DFT code, r²SCAN single point with band energies, 7 runs (6 atoms, 72 k-points, bands at 43 k-points): 6 to 7 s each on 4 vCPUs (Intel Xeon), summing to 44 s.", "The learned potential PET-OMat, relaxation, and quasi-harmonic phonons in supercells (6-atom unit cell): 67 s on 4 vCPUs (AMD EPYC)."]}}